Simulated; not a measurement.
{"formula": "Sc3Rh4Sn", "space_group": "R-3m", "property": "plasma frequency and Fermi velocity", "method": {"name": "r²SCAN", "program": "The DFT code and BoltzTraP2 26.3.1", "known_error": "In our tests on 28 metals, its plasma frequencies missed the measured ones by 13% in the median and were mostly too high, most of all in the magnets Fe and FeSn, at 1.7 and 2.6 times the measured."}, "notes": ["BoltzTraP2 interpolated the bands from 1248 irreducible k-points. The sums over the Fermi surface are at 300 K, without spin–orbit coupling. The plasma frequency is Drude's, unscreened. All electrons are taken to have one mean free path λ, which isn't calculated. Correlations that make electrons heavier are left out."], "values": {"plasma_frequency_eV": 3.61, "rms_fermi_velocity_1e5_m_per_s": 3.15, "resistivity_times_mean_free_path_1e-16_ohm_m2": 13.9, "lowest_plasma_frequency_eV": 3.56, "highest_plasma_frequency_eV": 3.7, "resistivity_times_mean_free_path_along_best_axis_1e-16_ohm_m2": 13.3, "resistivity_times_mean_free_path_along_worst_axis_1e-16_ohm_m2": 14.2}, "structure": {"cell": {"a": 4.53, "c": 22.257}, "sites": [["Sc", "3a", 0, 0, 0], ["Sc", "6c", 0, 0, 0.2482], ["Rh", "6c", 0, 0, 0.1232], ["Rh", "6c", 0, 0, 0.3744], ["Sn", "3b", 0, 0, 0.5]], "relaxed_in": "r²SCAN", "starting_structure": "a calculated one from the Alexandria database"}, "ground_state": {"method": "r²SCAN", "program": "dft", "energy_above_hull_meV_per_atom": 17, "magnetic_order": "none"}, "notes_on_the_results": {"notes": ["The plasma frequency is 3.56 eV in the ab plane and 3.70 along c, with a root mean square of 3.61. On their own k-mesh, these sums have 0.83 states per eV and atom at the Fermi level.", "The resistivity times λ is 14.2 × 10⁻¹⁶ Ω m² in the ab plane and 13.3 along c, with a harmonic mean of 13.9."]}, "run_times": {"this_property": ["r²SCAN single point with band energies, 2 runs (8 atoms, 392 k-points): 15 s (bands at 58 k-points) and 22 s (bands at 169 k-points) on 4 vCPUs (AMD EPYC).", "r²SCAN single point with band energies, 6 runs (8 atoms, 392 k-points): from 11 s to 15 s (both of those: bands at 320 k-points) on 16 vCPUs (AMD EPYC), summing to 75 s.", "BoltzTraP2, band interpolation and Boltzmann transport, 4 runs (8 atoms, 4 bands): from 4 s (58 irreducible k-points) to 14 s (1,248 irreducible k-points) on 4 vCPUs (AMD EPYC), summing to 27 s.", "Together these used 24 vCPU-minutes."]}}